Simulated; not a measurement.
{"formula": "CrP3O9", "space_group": "Cc", "property": "spontaneous polarisation and its reversal", "method": {"name": "r²SCAN+U (U = 1 eV on Cr), by the Berry phase along a path from a relaxed non-polar structure, at 0 K", "program": "The DFT code, with our own scripts for that structure, the path, the branch and the barrier", "known_error": "In our tests on 22 ferroelectric phases, the polarisation at 0 K was typically 28% from the one measured at finite temperature and usually too high, by half or more in all five with barriers under 5 meV per atom. At worst it was 6.6 times the measured one in SrBi₂Ta₂O₉ and 3.5 times in Sn₂P₂S₆, or 1.9 and 2.3 times other published values, which we took up only after seeing those misses. No measurement tests the barrier or the field."}, "notes": ["The polarisation is the change from the reference, a non-polar structure halfway to the reversed crystal, on the one branch that the Berry phase follows over 7 points of a path from there to the crystal, which are interpolated and not relaxed. It is the charge that this route carries, and one that moves other atoms, or turns whole molecules, can give another size or the opposite sign.", "The components add as vectors along the cell's oblique axes, and so aren't projections.", "The reference was relaxed with its symmetry held, and is given with its own axes, origin and order of sites.", "The reference is the top of the path. Another route could be easier.", "Of six far references that were found, DFT was given only the two that a learned potential, PET-OMat, chose after relaxing each itself. No value here is the potential's.", "References were sought only in the crystal's primitive cell. An antipolar order that needs a larger cell wasn't tried, and could lie far lower, even below the crystal.", "The remaining notes are on the crystal's structure and ground state.", "In our tests on oxides, the gap in r²SCAN with a U missed measured ones by 0.5 eV on average, and was about as often too wide as too narrow.", "r²SCAN+U can choose the wrong magnetic order, or give one to a crystal that really has none."], "caution": "Some of these results are doubtful; see the notes after them.", "structure": {"cell": {"a": 13.064, "b": 6.427, "c": 9.369, "beta": 126.55}, "sites": [["Cr", "4a", 0, 0.239, 0], ["P", "4a", 0.1358, 0.102, 0.8216], ["P", "4a", 0.2429, 0.4499, 0.7365], ["P", "4a", 0.362, 0.0861, 0.6758], ["O", "4a", 0.0269, 0.1155, 0.8329], ["O", "4a", 0.1181, 0.0358, 0.181], ["O", "4a", 0.1518, 0.4074, 0.0893], ["O", "4a", 0.1664, 0.3284, 0.7918], ["O", "4a", 0.265, 0.05, 0.007], ["O", "4a", 0.2779, 0.2827, 0.647], ["O", "4a", 0.3577, 0.4608, 0.4023], ["O", "4a", 0.3962, 0.029, 0.3368], ["O", "4a", 0.4682, 0.1509, 0.6683]], "relaxed_in": "r²SCAN+U (U = 1 eV on Cr)", "starting_structure": "a calculated one from the Materials Project"}, "values": {"spontaneous_polarisation_μC_per_cm2": 0.3, "switching_barrier_upper_bound_meV_per_atom": 2.1, "polar_well_depth_upper_bound_meV_per_atom": 2.1, "ideal_switching_field_upper_bound_MV_per_cm": null, "its_components_along_the_axes_μC_per_cm2": {"a": 0.1, "c": 0.4}, "quanta_between_branches_μC_per_cm2": {"a": 66.3, "c": 47.5}, "shifts_along_the_polarisation_Å": {"Cr": 0.03, "P1": 0.04, "P2": -0.06, "P3": 0.01, "O1": 0.07, "O2": 0.11, "O3": -0.01, "O4": -0.13, "O5": 0.03, "O6": -0.11, "O7": -0.04, "O8": 0.06, "O9": 0.03}, "reference_band_gap_eV": 3.5, "reference_energy_above_the_crystal_meV_per_atom": 2.1, "reference_structure": {"space_group": "C2/c", "cell": {"a": 13.075, "b": 6.456, "c": 9.355, "beta": 126.2}, "sites": [["Cr", "4c", 0.25, 0.25, 0], ["P", "4e", 0, 0.4554, 0.25], ["P", "8f", 0.1145, 0.0953, 0.1791], ["O", "4a", 0, 0, 0], ["O", "8f", 0.0572, 0.3111, 0.1775], ["O", "8f", 0.1024, 0.4271, 0.9074], ["O", "8f", 0.1404, 0.0288, 0.8314], ["O", "8f", 0.2236, 0.1321, 0.171]]}}, "ground_state": {"method": "r²SCAN+U", "program": "dft", "energy_above_hull_meV_per_atom": 9, "magnetic_order": "ferromagnetic", "kind_of_order_is_decided_in_this_method": false}, "notes_on_the_results": {"notes": ["The shifts of the crystal's sites run from the reference to the crystal, and are measured from the mean of the O atoms. The largest shift in any direction is 0.37 Å, of O.", "No switching field is given, since the polarisation is under 1 μC/cm².", "The path has a gap at every point that was calculated.", "The search went on to far references, which take a large shear, or a shift of over 1.2 Å for some atom or 0.56 Å as a root mean square. Their paths' values are printed only for comparison, since a real crystal may well not switch by so long a route.", "A far one, in space group C2/c, lies 340 meV per atom above the crystal. Its unrelaxed path's barrier is 403 meV per atom, and it carries 38.2 μC/cm².", "A far one, in space group P-1, lies 445 meV per atom above the crystal. It gives no polarisation, since the moments change on the way to it.", "The remaining notes are on the crystal's structure and ground state.", "The crystal lies 9 meV per atom above another structure of this formula, a measured one (COD 2106239) in space group P2_1/c.", "The magnetic order is undecided, since the lowest states are too close to rank with confidence.", "The gap depends on the order: in r²SCAN+U and on the same k-points, another state, with opposed spins and no net moment, has a gap that is 0.20 eV wider."]}, "run_times": {"this_property": ["r²SCAN+U relaxation, 5 runs (26 atoms, spin-polarised): from 13 s (36 k-points, 2 steps) to 81 s (40 k-points, 23 steps) on 16 vCPUs (AMD EPYC), summing to 3.0 min.", "r²SCAN+U single point, 3 runs (26 atoms, spin-polarised): from 19 s (120 k-points) to 33 s (144 k-points) on 16 vCPUs (AMD EPYC), summing to 72 s.", "r²SCAN+U single point with band energies, 6 runs (26 atoms, spin-polarised): from 21 s (135 k-points, bands at 13 k-points) to 61 s (120 k-points, bands at 78 k-points) on 16 vCPUs, summing to 4.2 min.", "r²SCAN+U single point with Berry-phase polarisation, 28 runs (26 atoms, spin-polarised): from 16 s (4×4×4 k-mesh) to 54 s (5×5×5 k-mesh) on 16 vCPUs, summing to 14 min.", "The learned potential PET-OMat, screening of polarisation-switching paths (26 atoms, 6 paths): 1.8 min on 4 vCPUs (AMD EPYC).", "Together these used 6.2 vCPU-hours."]}}